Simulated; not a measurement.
{"formula": "Mg2P2O7", "space_group": "P2_1/c", "property": "orbital make-up of the electronic states", "method": {"name": "r²SCAN, with Löwdin's projections of the states", "program": "our DFT code", "known_error": "In our tests on 61 crystals, our DFT code and VASP agreed within 0.05 eV on a centre and 1 point on a share nine times in ten, but another choice of orbitals often changes a share by 10 to 60% of itself, and typically moves a centre by 0.1 eV, or by 0.3 for an early metal's d and 0.7 for a metal's p."}, "notes": ["Our DFT code projects the states on free atoms' orbitals, made orthogonal by Löwdin's method, and our own script averages over energy, so counts and shares are approximate.", "A shell's centre is the mean energy of the middle 80% of its filled states, over all its element's atoms, and its marks are the means around their 10% and 90% points. Its count includes its share of the bonds, so a formally empty shell has one too.", "What a shell has below the lowest energy that is counted, as in the 2s bands of N, O and F, is left out, so its count can be short.", "Energies are from the valence-band top, and states are counted down to −12 eV. A shell may have gaps between its marks, so its centre is a mean and needn't be a level. Weight in a distant band can pull a mark far out, and the centre too.", "The shares of the highest filled and the lowest empty state are means over any states that are degenerate with them. Those within 0.3 eV can differ, since a flatter band nearby can outweigh that state.", "The remaining notes are on the crystal's structure and ground state.", "The gap in r²SCAN is typically 20 to 30% too narrow, by our tests."], "caution": "Some of these results are doubtful; see the notes after them.", "values": {"filled_shells": {"P 3p": {"electrons_per_atom": 1.1, "centre_eV": -5.39, "lower_mark_eV": -9.0, "upper_mark_eV": -2.6}, "O 2p": {"electrons_per_atom": 5.2, "centre_eV": -2.92, "lower_mark_eV": -6.6, "upper_mark_eV": -0.6}}, "shares_within_0.3_eV_of_the_valence_band_top_percent": {"O 2p": 98, "P 3p": 1, "the rest": 1}, "shares_within_0.3_eV_of_the_conduction_band_bottom_percent": {"O 2p": 3, "P 3p": 1, "the rest": 96}, "shares_of_the_highest_filled_state_percent": {"O 2p": 98, "the rest": 1}, "shares_of_the_lowest_empty_state_percent": {"O 2p": 1, "P 3p": 1, "the rest": 98}}, "structure": {"cell": {"a": 6.954, "b": 8.29, "c": 9.07, "beta": 113.76}, "sites": [["Mg", "4e", 0.1967, 0.06, 0.3235], ["Mg", "4e", 0.2677, 0.0703, 0.8904], ["P", "4e", 0.0304, 0.7258, 0.9665], ["P", "4e", 0.4422, 0.732, 0.2589], ["O", "4e", 0.019, 0.0902, 0.6563], ["O", "4e", 0.0526, 0.6114, 0.3959], ["O", "4e", 0.124, 0.236, 0.4529], ["O", "4e", 0.2501, 0.6702, 0.0992], ["O", "4e", 0.3782, 0.2412, 0.2965], ["O", "4e", 0.3848, 0.6103, 0.811], ["O", "4e", 0.4774, 0.5974, 0.3816]], "relaxed_in": "r²SCAN", "starting_structure": "a calculated one from the Materials Project"}, "ground_state": {"method": "r²SCAN", "program": "our DFT code", "energy_above_hull_meV_per_atom": 0, "magnetic_order": "none"}, "notes_on_the_results": {"notes": ["The rest of the states lies in shells that aren't named, such as most elements' outer s, or in no orbital, as between the atoms. At the conduction-band bottom it is so large that the named shells are a poor description. Most metals' empty p shells aren't projected on, so their neighbours' counts and shares take in part of that weight."]}, "run_times": {"this_property": ["Our DFT code, r²SCAN single point with density of states (44 atoms, 36 k-points, 441-point k-mesh for the density of states): 82 s on 16 vCPUs (AMD EPYC)."]}}